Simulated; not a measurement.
{"formula": "ZnSiP2", "space_group": "I-42d", "property": "point defect", "of": {"defect": "Tm on Zn's site"}, "method": {"name": "HSE06 supercell at one k-point, with the atoms held where r²SCAN left them after a search in PBEsol, and corrected for its size, with the 4f electrons of Tm held in the core, as many as Tm³⁺ has", "program": "VASP 6.6.1, with our DFT code for the band gap and the permittivities, and pydefect 0.10.1 for the correction", "known_error": "This sort of defect wasn't checked systematically, but donors' levels deeper than 0.1 eV were 0.3 eV from measured ones on average, and anion vacancies' 0.5 eV; any level at which the 4f shell of Tm gains or loses an electron is missing, and so is any charge that needs one."}, "notes": ["Charges from +1 to −3 were calculated, in a supercell of 48 atoms whose images lie 10.0 Å apart. There, at one mean-value k-point, away from Γ, VASP relaxed 20 defect structures with PBEsol, and then, with r²SCAN, the best at each charge that the defect held. A relaxation stops, often at its first step in the second functional, once it is predicted to gain under 4 meV more in the first or 8 meV in the second, and that gain is counted. One that runs out of steps may have up to 50 meV left. The size correction (after Kumagai and Oba) uses a static permittivity of 11.2 to 11.3 by axis.", "Only the nearest neighbours are listed, so longer bonds may be left out.", "The remaining notes are on the crystal's structure and ground state.", "The gap in r²SCAN is typically 20 to 30% too narrow, by our tests."], "values": {"host_band_gap_eV": 1.99, "stable_charges": [1, 0], "transition_levels": [{"charges": "+1/0", "above_valence_band_eV": 1.92, "below_conduction_band_eV": 0.07}]}, "structure": {"cell": {"a": 5.378, "c": 10.466}, "sites": [["Zn", "4a", 0, 0, 0], ["Si", "4b", 0, 0, 0.5], ["P", "8d", 0.2668, 0.25, 0.125]], "relaxed_in": "r²SCAN", "starting_structure": "a calculated one from the Open Quantum Materials Database"}, "ground_state": {"method": "r²SCAN", "program": "our DFT code", "energy_above_hull_meV_per_atom": 0, "magnetic_order": "none"}, "notes_on_the_results": {"notes": ["VASP then ran HSE06 on three of the defect's structures and on the perfect cell, with the atoms held. Those are the states that were stable in r²SCAN or might become so, and the hybrid hasn't tested any other charge. The valence-band top is the perfect cell's highest level, moved by r²SCAN's step from its k-point to the true top, and the gap of 2.0 eV is HSE06's by our DFT code.", "As the Fermi level rises through the gap, the defect's charge goes from +1 to 0. (+1/0) lies 1.92 eV above the valence-band top and 0.07 eV below the conduction-band bottom. No negative state was found to be stable in the gap (though the crossing (0/−1) lies only 0.28 eV inside the conduction band).", "Counting from the valence-band top, the study from r²SCAN's energies, in the same gap, has (+1/0) at 1.89 eV.", "At a charge of +1, it has 4 P at 2.62 Å, where Zn had 4 P at 2.36 Å. At a charge of 0, with one unpaired electron and 54% of the atoms' spin on one Tm, it has 4 P at 2.60 to 2.63 Å, where Zn had 4 P at 2.36 Å, and lies 0.3 Å off the site.", "The 4f electrons of Tm are held in the core, so any band edge, level or trapping that they would bring is left out. At a charge of −1 the extra electrons spread widely from each of the search's usual starting structures that settled in PBEsol, whose conduction band lies too low. So four distorted starting structures were relaxed again at a k-point where that band lies 0.20 eV higher. The lowest structure that kept those electrons localised wasn't the best at that charge back at the usual k-point. A DX centre isn't ruled out."]}, "run_times": {"this_property": ["Our DFT code, r²SCAN single point (8 atoms, 75 k-points): 4 s on 4 vCPUs (AMD EPYC).", "Our DFT code, HSE06 single point with band energies (8 atoms, 75 k-points, bands at 2 k-points): 25 s on 16 vCPUs (AMD EPYC).", "Our DFT code, r²SCAN single point with band energies (8 atoms, 147 k-points, bands at 4 k-points): 4 s on 4 vCPUs (AMD EPYC).", "Our DFT code, r²SCAN DFPT Γ-point phonons, permittivity and Born charges with their ground state (8 atoms, 5×5×5 k-mesh, further k-points of its own for the field's response): 18 s on 16 vCPUs (AMD EPYC).", "pydefect, finite-size charge corrections, 24 runs: 2 to 3 s each on 4 vCPUs (AMD EPYC), summing to 52 s.", "Its runs, timed or not, include those on the perfect crystal, and the semilocal search for the defect's structures."]}}